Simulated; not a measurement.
{"formula": "MnV2S4", "space_group": "C2/m", "property": "electric field gradients and quadrupole couplings", "method": {"name": "r²SCAN", "program": "dft", "known_error": "In our tests on 74 crystals, none a known magnet or with a U, 83 quadrupole couplings lay typically 10% from the measured ones, but small ones can be far off, and in four salts with nearly degenerate d orbitals Fe's Mössbauer splittings were mostly 1.6 to 3 times too large."}, "notes": ["The gradients are for atoms at rest. Vzz is the tensor's principal value of largest size. A coupling is the size of eQVzz/h, for the isotope's tabulated quadrupole moment Q (Stone, IAEA, INDC(NDS)-0833, 2021). A site's number counts its element's sites in the structure's order.", "The gradients are those of the magnetic state, whose order, uneven filling of the orbitals or slight distortion can give a site a gradient or an asymmetry that the structure's symmetry forbids. Where it makes a site's atoms differ, the largest is given. An NQR line leaves out the hyperfine field of that order, which would split it.", "The remaining notes are on the crystal's structure and ground state.", "r²SCAN can choose the wrong magnetic order, or give one to a crystal that really has none."], "caution": "The crystal's structure or ground state is in some doubt; see the notes after the results.", "structure": {"cell": {"a": 12.889, "b": 3.509, "c": 5.915, "beta": 114.91}, "sites": [["Mn", "2a", 0, 0, 0], ["V", "4i", 0.2572, 0, 0.2925], ["S", "4i", 0.1232, 0, 0.4636], ["S", "4i", 0.3583, 0, 0.0146]], "relaxed_in": "r²SCAN", "starting_structure": "a calculated one from the Alexandria database"}, "values": {"sites": {"Mn": {"Vzz_1e21_V_per_m2": -1.82, "asymmetry": 0.19, "isotope": "55Mn", "quadrupole_coupling_size_MHz": 14.5, "highest_NQR_line_MHz": 4.33}, "V": {"Vzz_1e21_V_per_m2": 2.8, "asymmetry": 0.48, "Vzz_axis": "towards a neighbouring S", "isotope": "51V", "quadrupole_coupling_size_MHz": 3.52, "highest_NQR_line_MHz": 0.735}, "S1": {"Vzz_1e21_V_per_m2": 2.34, "asymmetry": 0.51, "isotope": "33S", "quadrupole_coupling_size_MHz": 3.93, "highest_NQR_line_MHz": 2.05}, "S2": {"Vzz_1e21_V_per_m2": -1.63, "asymmetry": 0.16, "isotope": "33S", "quadrupole_coupling_size_MHz": 2.74, "highest_NQR_line_MHz": 1.38}}}, "ground_state": {"method": "r²SCAN", "program": "dft", "energy_above_hull_meV_per_atom": 1, "magnetic_order": "ferrimagnetic"}, "notes_on_the_results": {"notes": ["By Löwdin's projections, V's d orbitals hold 3.71 electrons, and dxy + dx²−y² − (dxz + dyz)/2 − dz² is +0.24, with z along the axis of Vzz. These counts move charge from anions to cations, so they compare only between sites with like neighbours, and to about 0.03 electron. A positive imbalance makes Vzz more positive, but uneven p orbitals, which aren't counted, often outweigh it.", "The remaining notes are on the crystal's structure and ground state.", "Calculated moments can open a gap as narrow as this crystal's in one that is really a metal, as r²SCAN's do in TaSe₂, though a real gap may also be wider."]}, "run_times": {"this_property": ["r²SCAN single point with electric field gradients (7 atoms, 384 k-points, spin-polarised): 16 s on 16 vCPUs (AMD EPYC).", "r²SCAN single point (7 atoms, 384 k-points, spin-polarised): 19 s on 16 vCPUs (AMD EPYC).", "Together these used 9.3 vCPU-minutes."]}}